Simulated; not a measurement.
{"formula": "CaIrO3", "space_group": "P6_322", "property": "Mössbauer parameters", "of": {"nucleus": "193Ir"}, "method": {"name": "r²SCAN", "program": "dft", "known_error": "These runs use the DFT code's usual PAW data, as the ground state did."}, "notes": ["The hyperfine field rests on the calculated magnetic order, leaves out its orbital and dipolar parts, which can be as large, and isn't given as a value. It has hardly been tested at this nucleus, and may be several times off.", "Spin–orbit coupling is left out, which can move the gradients at and beside Ir. In our tests it moved some heavy elements' by next to nothing, and Bi's in Bi₂Se₃ by over half.", "The gradients are those of the magnetic state, whose order, uneven filling of the orbitals or slight distortion can give a site a gradient or an asymmetry that the structure's symmetry forbids.", "The gradient at Ir depends on how its open d shell is filled, which spin–orbit coupling, left out here, can change. In our tests on four salts of Fe with nearly degenerate d orbitals, the splittings were mostly 1.6 to 3 times too large.", "The remaining notes are on the crystal's structure and ground state.", "Without a U, r²SCAN can turn an insulating oxide or halide with moments into a metal.", "r²SCAN can give a metal moments that are too large, or that the real one lacks, and can choose the wrong order."], "caution": "The crystal's structure or ground state is in some doubt; see the notes after the results.", "structure": {"cell": {"a": 5.49, "c": 5.179}, "sites": [["Ca", "2c", "1/3", "2/3", 0.25], ["Ir", "2b", 0, 0, 0.25], ["O", "6g", 0.7167, 0, 0]], "relaxed_in": "r²SCAN", "starting_structure": "a calculated one from the Alexandria database"}, "values": {"sites": {"Ir": {"isomer_shift_mm_per_s": -0.95, "quadrupole_splitting_mm_per_s": 3.77, "Vzz_1e21_V_per_m2": 24.4, "asymmetry": 0, "Vzz_axis": "along c", "contact_hyperfine_field_T": null}}}, "ground_state": {"method": "r²SCAN", "program": "dft", "energy_above_hull_meV_per_atom": 84, "magnetic_order": "ferromagnetic", "kind_of_order_is_decided_in_this_method": false}, "notes_on_the_results": {"notes": ["The parameters are for atoms at rest. Velocities are for the γ ray of 73 keV. The splitting has the sign of eQVzz, for the ground level's tabulated quadrupole moment Q of +751 mb (Stone, IAEA, INDC(NDS)-0833, 2021).", "At Ir the calculation gives a contact hyperfine field of −12.9 T, counted as positive along the crystal's net spin moment.", "By Löwdin's projections in the DFT code, Ir's d orbitals hold 7.07 electrons, and dxy + dx²−y² − (dxz + dyz)/2 − dz² is +0.40, with z along the axis of Vzz. These counts move charge from anions to cations, so they compare only between sites with like neighbours, and to about 0.03 electron. A positive imbalance makes Vzz more positive, but uneven p orbitals, which aren't counted, often outweigh it.", "The isomer shift is against Ir metal, from the density at the nucleus by a straight line that is fitted to the measured shifts of 7 sites. So few sites make the known error itself unsure, and five of them are complex ions, which we calculated in salts of our own choice.", "The remaining notes are on the crystal's structure and ground state.", "The crystal lies 84 meV per atom above another structure of this formula, a measured one (COD 9010357) in space group Cmcm.", "The magnetic order is undecided, since the lowest states are too close to rank with confidence.", "The Ir ions lie on a symmetry axis and, by a rough count from the net moment, may have their d level partly filled, and no run started from a Jahn–Teller distortion that alternates from ion to ion. So r²SCAN could have missed a gap that needs such a distortion, or an order of the orbitals or charges.", "The moments vanish in a run with spin–orbit coupling, so the magnetic order that is given may exist only without it."]}, "run_times": {"this_property": ["r²SCAN single point with electric field gradients (10 atoms, 3,600 k-points, spin-polarised): 5.2 min on 4 vCPUs (Intel Xeon).", "r²SCAN single point with electric field gradients on a coarser k-mesh as a check (10 atoms, 12×12×12 k-mesh, spin-polarised): 2.3 min on 4 vCPUs (Intel Xeon).", "r²SCAN single point (10 atoms, 810 k-points, spin-polarised): 63 s on 4 vCPUs (AMD EPYC).", "Together these used 34 vCPU-minutes."]}}